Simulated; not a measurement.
{"formula": "Ag3TcCl7", "space_group": "Cm", "property": "magnetic ordering temperature, exchange couplings and magnons", "method": {"name": "r²SCAN+rVV10 fit to collinear orders' energies, with a classical Monte Carlo", "program": "The DFT code and UppASD 6.0.2", "known_error": "On insulators in our tests, it came within a quarter of the measured ordering temperature for 8 of 17, and was mostly too high."}, "notes": ["The couplings are from the energies of collinear orders, with the relaxed crystal held. 10 runs were made, in cells of up to 22 atoms. The k-meshes have 20 to 24 points.", "They are fitted to E = −Σ J e·e over pairs of unit vectors, so a positive J favours parallel spins. There are 5 couplings, out to 9.2 Å, which take in those of longer bonds. They have as many terms as there are energies, so nothing tests the fit.", "The magnons are from linear spin-wave theory without anisotropy.", "The Curie–Weiss temperature is much rougher than an ordering temperature, and can have the wrong sign where couplings compete.", "A coupling's neighbours are the number of such pairs that an atom of its first site has, on average.", "With the same couplings, quantum spins S would have mean-field and Curie–Weiss temperatures (S + 1)/S times as large as these classical ones.", "The remaining notes are on the crystal's structure and ground state.", "Without a U, the gap in r²SCAN+rVV10 of a compound with moments on an open d shell can be several times too narrow.", "r²SCAN+rVV10 can choose the wrong magnetic order, or give one to a crystal that really has none."], "caution": "The crystal's structure or ground state is in some doubt; see the notes after the results.", "structure": {"cell": {"a": 8.409, "b": 9.894, "c": 6.294, "beta": 104.31}, "sites": [["Ag", "2a", 0, 0, 0], ["Ag", "4b", -0.0546, 0.253, 0.5296], ["Tc", "2a", 0.4824, 0, 0.0623], ["Cl", "2a", 0.2797, 0, 0.2755], ["Cl", "2a", 0.6768, 0, 0.8534], ["Cl", "2a", 0.9892, 0, 0.5876], ["Cl", "4b", 0.1307, 0.3279, 0.2897], ["Cl", "4b", 0.3315, 0.1739, 0.8493]], "relaxed_in": "r²SCAN+rVV10", "starting_structure": "a calculated one from the Alexandria database"}, "values": {"neel_temperature_K": 37, "mean_field_temperature_K": 51, "curie_weiss_temperature_K": -52, "model_keeps_the_order": true, "magnon_bandwidth_meV": 9.2, "fastest_magnon_speed_km_per_s": 5.5, "mean_spins_with_what_they_induce_μB": {"Tc": 3.0}, "chief_couplings": [{"pair": "Tc–Tc", "distance_Å": 6.29, "neighbours": 2, "spins": "opposed", "J_meV": -2.51}, {"pair": "Tc–Tc", "distance_Å": 6.49, "neighbours": 4, "spins": "opposed", "J_meV": -1.91}, {"pair": "Tc–Tc", "distance_Å": 8.29, "neighbours": 4, "spins": "parallel", "J_meV": -0.09}, {"pair": "Tc–Tc", "distance_Å": 8.41, "neighbours": 2, "spins": "parallel", "J_meV": 0.12}, {"pair": "Tc–Tc", "distance_Å": 9.17, "neighbours": 2, "spins": "opposed", "J_meV": -0.29}]}, "ground_state": {"method": "r²SCAN+rVV10", "program": "dft", "energy_above_hull_meV_per_atom": 59, "magnetic_order": "antiferromagnetic"}, "notes_on_the_results": {"notes": ["All of one atom's couplings add up to: Tc +13.1 meV. In such a sum each counts as positive where it favours this order. In the model, parallel spins lie 13 meV per spin above this order, with the structure held.", "In the model this order is stable against every small turn, so no spiral, canting or other order lies lower.", "The remaining notes are on the crystal's structure and ground state.", "The crystal's relaxation moved far from the starting structure."]}, "run_times": {"this_property": ["r²SCAN+rVV10 single point, 10 runs (22 atoms, spin-polarised): from 14 s to 31 s (both of those: 24 k-points) on 16 vCPUs (Intel Xeon), summing to 3.7 min.", "UppASD, classical Heisenberg Monte Carlo temperature scan with the model's ground state and spin waves (2 spins and 14 couplings per cell, supercells of some thousands of spins): 18 s on 16 vCPUs (AMD EPYC).", "Together these used 63 vCPU-minutes."]}}